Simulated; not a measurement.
{"formula": "MgSnAsP", "space_group": "Cc", "property": "surface energy and band edges", "of": {"face": "(0 1 0)", "termination": "Mg, with SnAsP at 0.09 Å beneath it as cut"}, "method": {"name": "r²SCAN+rVV10 on a slab, with HSE06 for the band edges that are marked so", "program": "dft", "known_error": "In our tests on ten faces, ionisation energies were on average 0.4 eV off in HSE06 and 0.8 in r²SCAN, and up to 1.1 and 1.7 too low (MgO), and seven faces' affinities 0.3 and 0.4 eV off on average, and up to 0.9 and 1.2; the surface energy is untested."}, "notes": ["The band edges are the crystal's own, and leave out the face's states in the gap.", "The cut breaks 4.1 Mg–P (2.54 Å) and 4.1 Sn–As (2.60 Å) bonds per nm², for the two new faces together.", "The slab is bare and stoichiometric. A learned potential (PET-OMat) chose its cut and starting positions, from which r²SCAN+rVV10 relaxed it, with its middle held. A reconstruction may have been missed.", "The values leave out spin–orbit coupling.", "The remaining notes are on the crystal's structure and ground state.", "The gap in r²SCAN+rVV10 is typically 20 to 30% too narrow, by our tests."], "values": {"surface_energy_J_per_m2": 0.85, "ionisation_energy_eV": 5.44, "electron_affinity_eV": 4.08, "ionisation_energy_hse06_eV": 5.62, "electron_affinity_hse06_eV": 3.93, "gap_at_face_eV": 1.11, "empty_surface_states_below_conduction_bottom_eV": 0.26, "tensile_surface_stress_averaged_over_directions_N_per_m": 0.6, "outer_atoms_move_out_from_slab_middle_A": {"Mg": -0.41}}, "structure": {"cell": {"a": 8.455, "b": 8.457, "c": 7.181, "beta": 125.78}, "sites": [["Mg", "4a", 0, 0.1332, 0], ["Sn", "4a", 0.0102, 0.3784, 0.5001], ["As", "4a", 0.131, 0.1234, 0.7495], ["P", "4a", 0.1301, 0.3782, 0.2507]], "relaxed_in": "r²SCAN+rVV10", "starting_structure": "a calculated one from the Open Quantum Materials Database", "slab": {"atoms": 40, "thickness_A": 21.1, "surface_cell": {"a": 7.18, "b": 7.21, "gamma": 108.1}}}, "ground_state": {"method": "r²SCAN+rVV10", "program": "dft", "energy_above_hull_meV_per_atom": 2, "magnetic_order": "none"}, "notes_on_the_results": {"notes": ["Another cut of this face gives 0.82 J/m²."]}, "run_times": {"this_property": ["The learned potential PET-OMat, first guess at the structure, which DFT may not use (8 atoms): 13 s on 4 vCPUs (AMD EPYC).", "The learned potential PET-OMat, screening and relaxations of candidate slabs, 4 runs (at most 128 atoms): from 57 s (1 face) to 3.2 min (14 faces) on 16 vCPUs (AMD EPYC), summing to 6.8 min.", "r²SCAN+rVV10 relaxation in a fixed cell, 14 runs (cell with vacuum): from 16 s (24 atoms, 9 k-points, 4 steps) to 4.5 min (64 atoms, 24 k-points, 7 steps) on 16 vCPUs (AMD EPYC), summing to 19 min.", "r²SCAN+rVV10 single point, 7 runs: from 11 s (8 atoms, 54 k-points) to 36 s (24 atoms, 9 k-points, cell with vacuum) on 4 vCPUs (AMD EPYC), summing to 2.4 min.", "r²SCAN+rVV10 single point, 29 runs: from 7 s (16 atoms, 30 k-points) to 3.0 min (64 atoms, 40 k-points, cell with vacuum) on 16 vCPUs (AMD EPYC), summing to 29 min.", "r²SCAN+rVV10 single point with band energies, 4 runs (cell with vacuum): from 55 s (40 atoms, 9 k-points, bands at 20 k-points) to 2.7 min (64 atoms, 15 k-points, bands at 22 k-points) on 16 vCPUs (AMD EPYC), summing to 6.1 min.", "r²SCAN+rVV10 single point with band energies, 2 runs (8 atoms, bands at 1 k-point): 7 s (32 k-points) and 11 s (75 k-points) on 4 vCPUs (AMD EPYC).", "HSE06 single point with band energies (8 atoms, 75 k-points, bands at 3 k-points): 31 s on 16 vCPUs (AMD EPYC).", "HSE06 single point, 6 runs (cell with vacuum): from 28 s (24 atoms, 4 k-points) to 3.0 min (48 atoms, 6 k-points) on 16 vCPUs (AMD EPYC), summing to 9.7 min.", "Together these used 19 vCPU-hours.", "These runs were for 7 cuts of its faces together."]}}